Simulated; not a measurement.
{"formula": "K3NaAg2As2", "space_group": "Pm", "property": "Bader charges", "method": {"name": "r²SCAN+rVV10, with Bader's analysis of the density", "program": "our DFT code", "known_error": "In our tests on over 100 crystals, our DFT code's and VASP's mean charges of an element differed by 0.01 e in the median, and by about 0.3 e at most, in perchlorates, where our DFT code's match a calculation with all the electrons."}, "notes": ["A Bader charge is not an oxidation state: in a salt it's usually smaller, and in an alloy it also counts how the atoms share the space.", "Our own script averages the atoms' charges, and gives any maximum of the density on a bond between two like atoms of a non-metal or metalloid to those atoms.", "The remaining notes are on the crystal's structure and ground state.", "The gap in r²SCAN+rVV10 is typically 20 to 30% too narrow, by our tests."], "structure": {"cell": {"a": 6.102, "b": 5.834, "c": 6.33, "beta": 102.1}, "sites": [["K", "1a", 0, 0, 0], ["K", "1a", 0.3552, 0, 0.6667], ["K", "1b", 0.0794, 0.5, 0.371], ["Na", "1b", 0.7146, 0.5, 0.6973], ["Ag", "2c", 0.5435, 0.2495, 0.1943], ["As", "1a", 0.8046, 0, 0.4642], ["As", "1b", 0.2985, 0.5, 0.9134]], "relaxed_in": "r²SCAN+rVV10", "starting_structure": "a calculated one from the Open Quantum Materials Database"}, "values": {"mean_charges_e": {"K": 0.74, "Na": 0.81, "Ag": -0.26, "As": -1.25}, "mean_basin_volumes_Å3": {"K": 22.1, "Na": 12.1, "Ag": 29.7, "As": 41.3}}, "ground_state": {"method": "r²SCAN+rVV10", "program": "our DFT code", "energy_above_hull_meV_per_atom": 18, "magnetic_order": "none"}, "run_times": {"this_property": ["Our DFT code, r²SCAN+rVV10 single point with Bader charges (8 atoms, 168 k-points): 73 s on 4 vCPUs (Intel Xeon)."]}}